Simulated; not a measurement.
{"formula": "HgSe", "space_group": "P3_221", "property": "band gap", "method": {"name": "HSE06, without phonons or spin–orbit coupling, but for the values that name the coupling", "program": "dft", "known_error": "In our tests on 150 semiconductors to which it gave 1 to 4 eV, HSE06 missed the measured gap by 0.3 eV on average, and was up to about 1 eV too narrow in ionic ones."}, "notes": ["HSE06's band edges were sought on its k-mesh, at points where the ground state's bands lie at or near their edges, and where its own levels pointed to a narrower gap. So a place that symmetry doesn't fix is usually taken from those bands, and is only rough.", "The change that spin–orbit coupling makes to the gap is from HSE06 made self-consistent with it.", "Coordinates of k are in the reciprocal axes of the conventional cell."], "values": {"band_gap_eV": 1.42, "gap_type": "indirect", "valence_top_at": "near k = (0.04, 0, 0.44)", "conduction_bottom_at": "Γ", "least_direct_gap_eV": 1.49, "least_direct_gap_at": "Γ", "band_gap_with_spin_orbit_eV": 1.4, "gap_type_with_spin_orbit": "indirect, but nearly direct", "least_direct_gap_with_spin_orbit_eV": 1.42}, "measured": ["Measured on HgSe (F-43m): band gap 0.0 eV (zero-gap material)."], "structure": {"cell": {"a": 4.298, "c": 9.795}, "sites": [["Hg", "3a", 0.304, 0, "2/3"], ["Se", "3b", 0.4857, 0, "1/6"]], "relaxed_in": "r²SCAN+rVV10", "starting_structure": "a calculated one from the Materials Project"}, "ground_state": {"method": "r²SCAN+rVV10", "program": "dft", "energy_above_hull_meV_per_atom": 0, "band_gap_eV": 1.03, "band_gap_with_spin_orbit_eV": 1.01, "magnetic_order": "none"}, "notes_on_the_results": {"notes": ["At their nearest, the two edges' k-points lie 0.29 Å⁻¹ apart."]}, "run_times": {"this_property": ["HSE06 single point with band energies, 2 runs (6 atoms): 27 s (36 k-points, bands at 1 k-point) and 82 s (144 k-points, bands at 2 k-points) on 16 vCPUs.", "HSE06+SOC single point with band energies (6 atoms, 36 k-points, bands at 1 k-point): 57 s on 16 vCPUs (AMD EPYC).", "Together these used 44 vCPU-minutes."]}}